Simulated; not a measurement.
{"formula": "CaMnI4", "space_group": "C2/m", "property": "orbital make-up of the electronic states", "method": {"name": "r²SCAN+U+rVV10 (U = 1.7 eV on Mn), with Löwdin's projections of the states", "program": "our DFT code", "known_error": "In our tests on eleven compounds of Cr to Ni, VASP's U, which acts on other orbitals than our DFT code's, gave the d states 1 to 9 points more of the valence edge, in one made the lowest empty state another band's, and moved the d states' centre up by up to 0.4 eV and the anion's p down by up to 0.6 in the five where those were compared, while another choice of orbitals often changes a share by 10 to 60% of itself."}, "notes": ["Our DFT code projects the states on free atoms' orbitals, made orthogonal by Löwdin's method, and our own script averages over energy, so counts and shares are approximate.", "A shell's centre is the mean energy of the middle 80% of its filled states, over all its element's atoms, and its marks are the means around their 10% and 90% points. Its count includes its share of the bonds, so a formally empty shell has one too.", "Energies are from the valence-band top, and states are counted down to −12 eV, or −17 for I 5p. A shell may have gaps between its marks, so its centre is a mean and needn't be a level. Weight in a distant band can pull a mark far out, and the centre too.", "The U lowers the filled states of the shell that it acts on and raises the empty ones, so these figures depend on its size.", "The shares of the highest filled and the lowest empty state are means over any states that are degenerate with them. Those within 0.3 eV can differ, since a flatter band nearby can outweigh that state.", "The rest of the states lies in shells that aren't named, such as most elements' outer s, or in no orbital, as between the atoms. Most metals' empty p shells aren't projected on, so their neighbours' counts and shares take in part of that weight.", "The empty d shell of Ca is projected on for the shares, and not for the counts.", "The d shell of Ca is wide enough to take in part of the neighbours' states, so its weight in the filled states can be too high.", "These states are calculated without spin–orbit coupling, which would split I 5p.", "The remaining notes are on the crystal's structure and ground state.", "In our tests on five chlorides and bromides, the gap in r²SCAN with a U was up to 1.5 eV too narrow.", "With spin–orbit coupling a gap in r²SCAN+U+rVV10 is usually too narrow, so it needn't be nearer the real one than the gap without.", "r²SCAN+U+rVV10 can choose the wrong magnetic order, or give one to a crystal that really has none."], "structure": {"cell": {"a": 15.701, "b": 4.29, "c": 7.496, "beta": 118.14}, "sites": [["Ca", "2a", 0, 0, 0], ["Mn", "2d", 0, 0.5, 0.5], ["I", "4i", 0.1224, 0, 0.7728], ["I", "4i", 0.3742, 0, 0.6909]], "relaxed_in": "r²SCAN+U+rVV10 (U = 1.7 eV on Mn)", "starting_structure": "a calculated one, made by putting other elements into a structure from the Materials Project or the Crystallography Open Database and relaxing it with the learned potential PET-OMat"}, "values": {"filled_shells": {"Mn 3d": {"electrons_per_atom": 5.3, "centre_eV": -3.79, "lower_mark_eV": -4.1, "upper_mark_eV": -1.9}, "I 5p": {"electrons_per_atom": 5.6, "centre_eV": -1.63, "lower_mark_eV": -3.1, "upper_mark_eV": -0.5}}, "shares_within_0.3_eV_of_the_valence_band_top_percent": {"I 5p": 88, "Mn 3d": 10, "Ca 3d": 1, "the rest": 1}, "shares_within_0.3_eV_of_the_conduction_band_bottom_percent": {"Mn 3d": 67, "Ca 3d": 14, "I 5p": 3, "the rest": 17}, "shares_of_the_highest_filled_state_percent": {"I 5p": 87, "Mn 3d": 11, "Ca 3d": 1}, "shares_of_the_lowest_empty_state_percent": {"Mn 3d": 74, "Ca 3d": 8, "I 5p": 1, "the rest": 18}}, "ground_state": {"method": "r²SCAN+U+rVV10", "program": "our DFT code", "energy_above_hull_meV_per_atom": 16, "magnetic_order": "antiferromagnetic"}, "run_times": {"this_property": ["Our DFT code, r²SCAN+U+rVV10 single point with density of states, 2 runs (12 atoms, 6×6×6 k-mesh, 14×14×14 k-mesh for the density of states, spin-polarised): 3.5 to 11 min each on 16 vCPUs.", "Of these, the runs added for the analysis of the shells (methods run: r²SCAN+U+rVV10) used 2.9 vCPU-hours.", "Of these, the runs added for the analysis of the band edges (methods run: r²SCAN+U+rVV10) used 55 vCPU-minutes.", "A calculation may also rest on runs that weren't added for it."]}}